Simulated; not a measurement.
{"formula": "CsKPbO3", "space_group": "Cmcm", "property": "electric field gradients and quadrupole couplings", "method": {"name": "r²SCAN", "program": "dft", "known_error": "In our tests on 74 crystals, 83 quadrupole couplings of various elements lay typically 10% from the measured ones, and within 25% four times in five, though small ones can be far off."}, "notes": ["The gradients are for atoms at rest. Vzz is the tensor's principal value of largest size. A coupling is the size of eQVzz/h, for the isotope's tabulated quadrupole moment Q (Stone, IAEA, INDC(NDS)-0833, 2021). A site's number counts its element's sites in the structure's order.", "Spin–orbit coupling is left out, which can move the gradients at and beside Pb. In our tests it moved some heavy elements' by next to nothing, and Bi's in Bi₂Se₃ by over half.", "We haven't compared a gradient at Pb with measurement, so the known error doesn't cover it.", "The remaining notes are on the crystal's structure and ground state.", "The gap in r²SCAN is typically 20 to 30% too narrow, by our tests."], "caution": "Some of these results are doubtful; see the notes after them.", "values": {"sites": {"Cs": {"Vzz_1e21_V_per_m2": 12.6, "asymmetry": 0.42, "isotope": "133Cs", "quadrupole_coupling_size_MHz": 1.04, "highest_NQR_line_MHz": 0.219}, "K": {"Vzz_1e21_V_per_m2": -1.71, "asymmetry": 0.57, "Vzz_axis": "along a", "isotope": "39K", "quadrupole_coupling_size_MHz": 2.5, "highest_NQR_line_MHz": 1.32}, "Pb": {"Vzz_1e21_V_per_m2": -14.5, "asymmetry": 0.99}, "O1": {"Vzz_1e21_V_per_m2": 13.5, "asymmetry": 0.1, "isotope": "17O", "quadrupole_coupling_size_MHz": 8.34, "highest_NQR_line_MHz": 2.5}, "O2": {"Vzz_1e21_V_per_m2": -7.72, "asymmetry": 0.99, "isotope": "17O", "quadrupole_coupling_size_MHz": 4.78, "highest_NQR_line_MHz": 1.27}}}, "structure": {"cell": {"a": 6.565, "b": 12.663, "c": 6.135}, "sites": [["Cs", "4c", 0, 0.2559, 0.25], ["K", "4c", 0, 0.583, 0.25], ["Pb", "4c", 0, 0.9463, 0.25], ["O", "4c", 0, 0.785, 0.25], ["O", "8e", 0.2128, 0, 0]], "relaxed_in": "r²SCAN", "starting_structure": "a calculated one, made by putting other elements into a structure from the Materials Project or the Crystallography Open Database and relaxing it with the learned potential PET-OMat"}, "ground_state": {"method": "r²SCAN", "program": "dft", "energy_above_hull_meV_per_atom": 12, "magnetic_order": "none"}, "notes_on_the_results": {"notes": ["Where the asymmetry is near 1, Vzz's sign and axis say little.", "The remaining notes are on the crystal's structure and ground state.", "The crystal lies 12 meV per atom above another structure of this formula, one built by analogy with a form of CsKSnO₃, in space group C2/c."]}, "run_times": {"this_property": ["r²SCAN single point with electric field gradients (12 atoms, 144 k-points): 12 s on 4 vCPUs (Intel Xeon)."]}}